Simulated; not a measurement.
{"formula": "EuZn5", "space_group": "P6/mmm", "property": "vacancy", "of": {"defect": "Zn vacancy", "site": ["Zn", "2c", "1/3", "2/3", 0], "charge": 0}, "method": {"name": "r²SCAN supercell, relaxed in a fixed cell", "program": "dft", "known_error": "In 25 pure metals the vacancy's energy was 0.3 eV from the measured one on average and up to 1.1 eV off; no alloy or metallic compound was checked, and of magnetic compounds only two oxides, whose O vacancies were 0.3 and 0.9 eV too high."}, "notes": ["It is in an antiferromagnetic supercell of 48 atoms that repeats every 10.0 Å.", "Without a U, a semilocal functional misjudges the 4f shell of Eu. So a vacancy that changes the number of 4f electrons may be 1 eV or more off, and in an oxide one that adds to them is probably too cheap.", "In the compound the chemical potential of Zn is at most its element's, and wherever it is lower, the vacancy costs less by as much.", "An element's sites are numbered in the order in which the structure lists them.", "The remaining notes are on the crystal's structure and ground state.", "r²SCAN puts Eu's filled 4f levels too high, which narrows the gap of a compound of divalent Eu or closes it, and its volume can be 5% too small.", "r²SCAN can choose the wrong magnetic order in a metal."], "caution": "The crystal's structure or ground state is in some doubt; see the notes after the results.", "values": {"formation_energy_with_its_atom_put_in_its_element_eV": 0.88, "the_same_with_no_atom_moved_eV": 0.98, "element_as": "hcp Zn (space group P6_3/mmc)", "change_of_net_moment_muB": 0.1}, "structure": {"cell": {"a": 5.373, "c": 4.198}, "sites": [["Eu", "1a", 0, 0, 0], ["Zn", "2c", "1/3", "2/3", 0], ["Zn", "3g", 0.5, 0, 0.5]], "relaxed_in": "r²SCAN", "starting_structure": "a measured one from the Crystallography Open Database"}, "ground_state": {"method": "r²SCAN", "program": "dft", "energy_above_hull_meV_per_atom": 0, "magnetic_order": "antiferromagnetic"}, "notes_on_the_results": {"notes": ["Of the sites that DFT relaxed, the cheapest is Zn1.", "Relaxing moves the nearest atoms: 9 Zn by 0.02 Å inwards on average; 3 Eu by 0.10 Å inwards.", "A learned potential (PET-OMat) gave DFT its first guesses, and found no other low minimum by pushing the atoms around this vacancy. Also relaxed: Zn2, 0.32 eV higher (its largest move is Zn's 0.06 Å); another Zn2, 0.36 eV higher (its largest move is Zn's 0.07 Å). That comparison is only on the relaxation's coarser k-points.", "The remaining notes are on the crystal's structure and ground state.", "Its volume ends 5% smaller than in the measured structure from which it began, which is beyond the usual error.", "A non-collinear magnetic order, of which none was calculated, is likely to be lower.", "In its magnetic order, a distortion strains the crystal by up to 0.3%, which is averaged out in the structure that is given."]}, "run_times": {"this_property": ["The learned potential PET-OMat, relaxations of a supercell with a vacancy (47 atoms, 3 defect positions): 32 s on 16 vCPUs (Intel Xeon).", "r²SCAN relaxation in a fixed cell, 4 runs (3×3×3 k-mesh, spin-polarised, 4 steps): from 72 s to 93 s (both of those: 47 atoms) on 16 vCPUs (AMD EPYC), summing to 5.3 min.", "r²SCAN single point, 5 runs (spin-polarised): from 51 s (47 atoms, 3×3×3 k-mesh) to 4.5 min (47 atoms, 192 k-points) on 16 vCPUs (AMD EPYC), summing to 11 min.", "r²SCAN single point (12 atoms, 108 k-points, spin-polarised): 14 s on 4 vCPUs (AMD EPYC).", "Together these used 4.4 vCPU-hours.", "Its runs, timed or not, include those on the perfect crystal, but not any shared ones behind its element's energy."]}}